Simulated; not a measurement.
{"formula": "NaErSe2", "space_group": "R-3m", "property": "Raman spectrum", "method": {"name": "harmonic modes at Γ, from force constants, Born charges and Raman tensors by perturbation theory in r²SCAN, with Placzek's formula for a powder's areas at 532 nm and 300 K, off resonance", "program": "Our DFT code, with our own scripts for the modes, their symmetries and their areas", "known_error": "In our tests on 40 insulators, half of 110 measured Raman lines were met within 1.4%, and nine in ten within 7%."}, "notes": ["Strongest means of largest area. Widths aren't calculated, and a narrow line may stand taller.", "Our tests of these vibrations against measurement had no crystal with a partly filled 4f shell in the core.", "The remaining notes are on the crystal's structure and ground state.", "Er is calculated as trivalent, with its 4f electrons held in the core, so their moment and levels are left out. Its PAW file is pslibrary's, regenerated with an added f projector that was set by agreement with VASP.", "The gap in r²SCAN is usually too narrow, but the 4f levels that are left out, above all Pr's and Tb's, can really lie inside a wide gap, and make the real one narrower still."], "caution": "Some of these results are doubtful; see the notes after them.", "structure": {"cell": {"a": 4.087, "c": 20.746}, "sites": [["Na", "3a", 0, 0, 0], ["Er", "3b", 0, 0, 0.5], ["Se", "6c", 0, 0, 0.2429]], "relaxed_in": "r²SCAN", "starting_structure": "a calculated one from the Materials Project"}, "values": {"lines_allowed_by_symmetry": 2, "strongest_line_cm-1": null, "strongest_line_percent_of_area": null, "strongest_line_efficiency_1e-9_per_cm_per_sr": null, "total_efficiency_1e-9_per_cm_per_sr": null, "lines": [{"frequency_cm-1": 132, "symmetry": "Eg", "area_percent_of_strongest": null, "kinetic_energy_and_motion": "Se 100%"}, {"frequency_cm-1": 170, "symmetry": "A1g", "area_percent_of_strongest": null, "kinetic_energy_and_motion": "Se 100%"}], "optical_modes_by_where_symmetry_allows_them": {"Raman": "A1g + Eg", "infrared": "2A2u + 2Eu"}, "mean_electronic_permittivity": 5.38}, "ground_state": {"method": "r²SCAN", "program": "our DFT code", "energy_above_hull_meV_per_atom": 0, "magnetic_order_without_4f_moments": "none"}, "notes_on_the_results": {"notes": ["The program's own bound on the numerical error of the Raman tensors, in r²SCAN, stayed over a quarter of their largest entry on the meshes that were tried. So the lines' areas are unsettled, and nothing that rests on them counts as a value.", "By the unsettled areas, the line of largest area, at 132 cm⁻¹ and of symmetry Eg, has an efficiency of 221 × 10⁻⁹ per cm and steradian, and 58% of the area of all the lines. Together, they have 383 × 10⁻⁹ per cm and steradian.", "The line at 170 cm⁻¹ is 73% as strong as the strongest, so the calculation's error could make them change places.", "The Raman tensors hadn't settled with the k-points and the real-space grids. Our DFT code bounds their error by 25% of the largest entry, and a strength goes as their square.", "A separate calculation of its harmonic spectrum, by frozen waves, found no imaginary mode at its own wavevectors."]}, "run_times": {"this_property": ["Our DFT code, r²SCAN DFPT Γ-point phonons, permittivity and Born charges with their ground state (4 atoms, 108 k-points, 864-point k-mesh for the field's response in a reduced basis, 1,176-point k-mesh for the sum of the electric susceptibility): 4.3 min on 4 vCPUs (AMD EPYC).", "Our DFT code, r²SCAN DFPT Raman tensors and χ⁽²⁾ with their ground state, 2 runs (4 atoms, 10×10×10 k-mesh for the field's response in a reduced basis): 5.8 min (4×4×4 k-mesh) and 6.9 min (5×5×5 k-mesh) on 16 vCPUs (Intel Xeon).", "Together these used 3.7 vCPU-hours."]}}